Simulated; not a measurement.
{"formula": "Sc5As4Te", "space_group": "Immm", "property": "vacancy", "of": {"defect": "As vacancy", "site": ["As", "4j", 0.5, 0, 0.0997], "charge": 0}, "method": {"name": "r²SCAN supercell, relaxed in a fixed cell", "program": "dft", "known_error": "In 25 pure metals the vacancy's energy was 0.3 eV from the measured one on average and up to 1.1 eV off; no alloy or metallic compound was checked, and of magnetic compounds only two oxides, whose O vacancies were 0.3 and 0.9 eV too high."}, "notes": ["It is in a supercell of 50 atoms that repeats every 9.6 Å.", "In the compound the chemical potential of As is at most its element's, and wherever it is lower, the vacancy costs less by as much.", "An element's sites are numbered in the order in which the structure lists them.", "The values leave out spin–orbit coupling."], "structure": {"cell": {"a": 3.915, "b": 5.574, "c": 19.673}, "sites": [["Sc", "2a", 0, 0, 0], ["Sc", "4i", 0, 0, 0.1982], ["Sc", "4i", 0, 0, 0.3873], ["As", "4j", 0.5, 0, 0.0997], ["As", "4j", 0.5, 0, 0.2963], ["Te", "2d", 0.5, 0, 0.5]], "relaxed_in": "r²SCAN", "starting_structure": "a calculated one from the Alexandria database"}, "values": {"formation_energy_with_its_atom_put_in_its_element_eV": 3.7, "the_same_with_no_atom_moved_eV": 4.02, "element_as": "black As (space group Cmce, not its usual form)", "change_of_net_moment_muB": 0.0}, "ground_state": {"method": "r²SCAN", "program": "dft", "energy_above_hull_meV_per_atom": 31, "magnetic_order": "none"}, "notes_on_the_results": {"notes": ["Of the sites that DFT relaxed, the cheapest is As1.", "Relaxing moves the nearest atoms: 6 Sc by 0.09 to 0.19 Å outwards.", "A learned potential (PET-OMat) gave DFT its first guesses, and found no other low minimum by pushing the atoms around this vacancy. Also relaxed: As2, 0.22 eV higher (its largest move is Sc's 0.11 Å). That comparison is only on the relaxation's coarser k-points."]}, "run_times": {"this_property": ["The learned potential PET-OMat, relaxations of a supercell with a vacancy (49 atoms, 2 defect positions): 29 s on 16 vCPUs (AMD EPYC).", "r²SCAN relaxation in a fixed cell, 3 runs (18 k-points): from 52 s (49 atoms, 4 steps) to 66 s (49 atoms, 5 steps) on 16 vCPUs (AMD EPYC), summing to 2.9 min.", "r²SCAN single point, 7 runs (49 atoms): from 36 s (18 k-points) to 3.5 min (144 k-points) on 16 vCPUs (AMD EPYC), summing to 13 min.", "r²SCAN single point, 2 runs (10 atoms): 53 s (90 k-points) and 97 s (720 k-points) on 4 vCPUs (Intel Xeon).", "Together these used 4.5 vCPU-hours.", "Its runs, timed or not, include those on the perfect crystal, but not any shared ones behind its element's energy."]}}